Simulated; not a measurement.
{"formula": "Zr5Sb3O", "space_group": "P6_3/mcm", "property": "electric field gradients and quadrupole couplings", "method": {"name": "r²SCAN", "program": "dft", "known_error": "In our tests on 74 crystals, 83 quadrupole couplings of various elements lay typically 10% from the measured ones, and within 25% four times in five, though small ones can be far off."}, "notes": ["The gradients are for atoms at rest. Vzz is the tensor's principal value of largest size. A coupling is the size of eQVzz/h, for the isotope's tabulated quadrupole moment Q (Stone, IAEA, INDC(NDS)-0833, 2021). A site's number counts its element's sites in the structure's order.", "Spin–orbit coupling is left out, which can move the gradients at and beside Sb. In our tests it moved some heavy elements' by next to nothing, and Bi's in Bi₂Se₃ by over half."], "caution": "Some of these results are doubtful; see the notes after them.", "values": {"sites": {"Zr1": {"Vzz_1e21_V_per_m2": -3.29, "asymmetry": 0.0, "isotope": "91Zr", "quadrupole_coupling_size_MHz": 14.0, "highest_NQR_line_MHz": 4.2}, "Zr2": {"Vzz_1e21_V_per_m2": -5.43, "asymmetry": 0.58, "isotope": "91Zr", "quadrupole_coupling_size_MHz": 23.1, "highest_NQR_line_MHz": 6.56}, "Sb": {"Vzz_1e21_V_per_m2": 14.5, "asymmetry": 0.99, "isotope": "121Sb", "quadrupole_coupling_size_MHz": 190, "highest_NQR_line_MHz": 50.4}, "O": {"Vzz_1e21_V_per_m2": 0.21, "asymmetry": 0.0, "isotope": "17O", "quadrupole_coupling_size_MHz": 0.133, "highest_NQR_line_MHz": 0.04}}}, "structure": {"cell": {"a": 8.378, "c": 5.81}, "sites": [["Zr", "4d", "1/3", "2/3", 0], ["Zr", "6g", 0.229, 0, 0.25], ["Sb", "6g", 0.6003, 0, 0.25], ["O", "2b", 0, 0, 0]], "relaxed_in": "r²SCAN", "starting_structure": "a calculated one from the Materials Project"}, "ground_state": {"method": "r²SCAN", "program": "dft", "energy_above_hull_meV_per_atom": 83, "magnetic_order": "none"}, "notes_on_the_results": {"notes": ["By Löwdin's projections, Sb's p orbital along the axis of Vzz holds 1.16 electrons, and the two across it 1.25 each on average. These counts move charge from anions to cations, so they compare only between sites with like neighbours, and to about 0.03 electron. In our tests an imbalance of under 0.2 electron followed the gradient poorly.", "At Zr1, Zr2 and O, a coarser mesh of k-points may change the gradient by up to a quarter, or by 0.04 × 10²¹ V/m² where it is small.", "Where the asymmetry is near 1, Vzz's sign and axis say little."]}, "run_times": {"this_property": ["r²SCAN single point with electric field gradients (18 atoms, 704 k-points): 12 s on 16 vCPUs (AMD EPYC).", "r²SCAN single point with electric field gradients (18 atoms, 324 k-points): 41 s on 4 vCPUs (Intel Xeon).", "r²SCAN single point (18 atoms, 324 k-points): 1.8 min on 4 vCPUs (Intel Xeon).", "Together these used 13 vCPU-minutes."]}}